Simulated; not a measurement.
{"formula": "MoO2Cl2·H2O", "space_group": "Pmn2_1", "property": "electric field gradients and quadrupole couplings", "method": {"name": "r²SCAN+rVV10", "program": "dft", "known_error": "In our tests on 74 crystals, 83 quadrupole couplings of various elements lay typically 10% from the measured ones, and within 25% four times in five, though small ones can be far off."}, "notes": ["The gradients are for atoms at rest. Vzz is the tensor's principal value of largest size. A coupling is the size of eQVzz/h, for the isotope's tabulated quadrupole moment Q (Stone, IAEA, INDC(NDS)-0833, 2021). A site's number counts its element's sites in the structure's order.", "Our tests had no ²H. Where water or a CH₃, NH₃ or NH₄ group turns, a measured coupling is an average, and can be far smaller.", "The remaining notes are on the crystal's structure and ground state.", "The gap in r²SCAN+rVV10 is typically 20 to 30% too narrow, by our tests."], "structure": {"cell": {"a": 9.088, "b": 3.864, "c": 6.831}, "sites": [["Mo", "2a", 0, 0.1929, 0], ["O", "2a", 0, 0.2403, 0.2435], ["O", "2a", 0, 0.2476, 0.6676], ["O", "2a", 0, 0.7458, 0.9695], ["H", "4b", 0.0858, 0.3271, 0.5963], ["Cl", "4b", 0.2504, 0.2696, 0.9376]], "relaxed_in": "r²SCAN+rVV10", "starting_structure": "a calculated one from the Materials Project"}, "values": {"sites": {"Mo": {"Vzz_1e21_V_per_m2": 9.68, "asymmetry": 0.76, "isotope": "95Mo", "quadrupole_coupling_size_MHz": 5.15, "highest_NQR_line_MHz": 1.42}, "O1": {"Vzz_1e21_V_per_m2": 6.03, "asymmetry": 0.33, "isotope": "17O", "quadrupole_coupling_size_MHz": 3.73, "highest_NQR_line_MHz": 1.1}, "O2": {"Vzz_1e21_V_per_m2": -15.7, "asymmetry": 0.61, "isotope": "17O", "quadrupole_coupling_size_MHz": 9.7, "highest_NQR_line_MHz": 2.74}, "O3": {"Vzz_1e21_V_per_m2": -6.05, "asymmetry": 0.58, "isotope": "17O", "quadrupole_coupling_size_MHz": 3.74, "highest_NQR_line_MHz": 1.06}, "H": {"Vzz_1e21_V_per_m2": 4.0, "asymmetry": 0.13, "isotope": "2H", "quadrupole_coupling_size_MHz": 0.276, "highest_NQR_line_MHz": 0.216}, "Cl": {"Vzz_1e21_V_per_m2": 14.3, "asymmetry": 0.16, "Vzz_axis": "towards a neighbouring Mo", "isotope": "35Cl", "quadrupole_coupling_size_MHz": 28.3, "highest_NQR_line_MHz": 14.2}}}, "ground_state": {"method": "r²SCAN+rVV10", "program": "dft", "energy_above_hull_meV_per_atom": 0, "magnetic_order": "none"}, "notes_on_the_results": {"notes": ["By Löwdin's projections, Cl's p orbital along the axis of Vzz holds 1.63 electrons, and the two across it 1.87 each on average. These counts move charge from anions to cations, so they compare only between sites with like neighbours, and to about 0.03 electron. In our tests such counts followed large changes of a gradient, but not always those of about 10%."]}, "run_times": {"this_property": ["r²SCAN+rVV10 single point with electric field gradients (16 atoms, 168 k-points): 31 s on 4 vCPUs (AMD EPYC).", "r²SCAN+rVV10 single point (16 atoms, 168 k-points): 36 s on 4 vCPUs (AMD EPYC).", "Together these used 4.5 vCPU-minutes."]}}